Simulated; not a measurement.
{"formula": "Co3InSnS2", "space_group": "R-3m", "property": "point defect", "of": {"defect": "Co vacancy"}, "method": {"name": "r²SCAN supercell at one k-point, searched from several starting structures in PBEsol, corrected for its size, and set against HSE06's band edges", "program": "VASP 6.6.1, with our DFT code for the band edges and the permittivity, and pydefect 0.10.1 for the correction", "known_error": "This sort of defect wasn't checked systematically, but donors' levels deeper than 0.1 eV were 0.4 eV from measured ones on average, and anion vacancies' 0.6 eV; formation energies were 0.5 eV off for Schottky and Frenkel pairs, nearly all in halides, and a like calculation of neutral oxygen vacancies was 0.8 eV off."}, "notes": ["Charges from +3 to −3 were calculated, in a supercell of 56 atoms whose images lie 10.5 Å apart. There, at one mean-value k-point, away from Γ, VASP relaxed 20 defect structures with PBEsol, and then, with r²SCAN, the best at each charge that the defect held. A relaxation stops, often at its first step in the second functional, once it is predicted to gain under 4 meV more in the first or 8 meV in the second, and that gain is counted. One that runs out of steps may have up to 50 meV left. The size correction (after Kumagai and Oba) uses a static permittivity of 51 to 52 by axis.", "Two or more of the vacancy's holes can bond the anions around it in many ways, and the search began from few of those. In our tests on cations' vacancies a wider one lowered some states by over 1 eV, and changed the stable charges of 25 of 38, mostly by adding a positive one low in the gap. So at the charges that hold that many holes the energy may be too high, and a stable charge or a level may be missing or wrong.", "The remaining notes are on the crystal's structure and ground state.", "r²SCAN puts the magnetic metals Cr, Fe and Co too low in energy beside many of their compounds, so this crystal's energy above the hull may be too high."], "caution": "Some of these results are doubtful; see the notes after them.", "structure": {"cell": {"a": 5.252, "c": 13.528}, "sites": [["Co", "9d", 0.5, 0, 0.5], ["In", "3a", 0, 0, 0], ["Sn", "3b", 0, 0, 0.5], ["S", "6c", 0, 0, 0.279]], "relaxed_in": "r²SCAN", "starting_structure": "a calculated one from the Materials Project"}, "values": {"host_band_gap_eV": 0.72, "stable_charges": [0, -1, -2], "further_charges_may_be_stable": true, "transition_levels": [{"charges": "0/-1", "above_valence_band_eV": 0.4, "below_conduction_band_eV": 0.32}, {"charges": "-1/-2", "above_valence_band_eV": 0.53, "below_conduction_band_eV": 0.19}], "formation_energy_with_fermi_level_at_valence_band_top_eV": {"+1": 1.83, "0": 1.07, "-1": 1.47, "-2": 2.0, "-3": 2.98}, "formation_energy_with_fermi_level_in_mid_gap_eV": 1.07, "growth_for_these_energies": {"favours_the_defect": "most", "chemical_potentials_from_elements_at_0_K_eV": {"Co": 0.0}, "in_equilibrium_with": ["the phases into which the crystal would decompose, in its place", "elemental Co"]}, "unpaired_electrons": {"0": null, "-1": 2, "-2": 1}, "capture_of_a_carrier": {"charge_before": -1, "captures": "hole", "zero_phonon_line_eV": 0.4, "relaxation_energy_eV": 0.12, "mean_phonon_energy_meV": 24, "huang_rhys_factor": 4.8, "classical_barrier_to_nonradiative_capture_eV": 0.17, "emission_peak_if_radiative_eV": 0.28, "emission_width_at_300_K_eV": 0.19}}, "ground_state": {"method": "r²SCAN", "program": "our DFT code", "energy_above_hull_meV_per_atom": 34, "magnetic_order": "none"}, "notes_on_the_results": {"notes": ["Aligned by the mean electrostatic potential, HSE06's valence-band top lies 0.36 eV below r²SCAN's, and its conduction-band bottom 0.12 eV above r²SCAN's, whose gap is 0.24 eV with the supercell's settings. These values leave out spin–orbit coupling, which hardly changes the ground state's gap. Unless it is said below, a deep level stays put while those edges move, so its depth changes by that edge's shift.", "At a charge of 0, with three unpaired electrons and 75% of the atoms' spin on seven Co, its 2 nearest S (at first 2.15 Å away) move about 0.1 Å inwards. At a charge of −1, with two unpaired electrons and 69% of the atoms' spin on seven Co, its 2 nearest S (at first 2.15 Å away) move about 0.1 Å inwards. At a charge of −2, with one unpaired electron and 58% of the atoms' spin on six Co, its 2 nearest S (at first 2.15 Å away) move about 0.05 Å inwards.", "These energies put the crystal 34 meV per atom above its competing phases of other formulas, so it is taken as level with them, which narrows the chemical potentials' range or fixes them.", "At a charge of −1 the defect can capture a hole from the valence-band top, which frees 0.40 eV. The atoms then move, by 2.0 amu^½ Å in mass-weighted distance, and give 0.12 eV to phonons, so the emission peaks at 0.28 eV. Of that relaxation, 0.03 eV is the correction for the cell's size, mostly for the ions' polarisation beyond it. The motion and its forces are only those within the cell. By the forces that set off that motion, the phonons' mean energy is 24 meV, and so the Huang–Rhys factor is 4.8. That makes the band 0.12 eV wide at half its height in the cold, and 0.19 eV at 300 K. The two states' parabolas cross 0.17 eV up, which is the classical barrier to capture without light. Any error in HSE06's gap passes into these energies. Stiff modes rule the phonons' mean energy, so the Huang–Rhys factor is a lower bound. In our tests in GaN, this method's emission peaks were 0.15 to 0.9 eV too low.", "The spin isn't settled, since with one unpaired electron the charge of 0 lies only about 0.05 eV higher than with three. That near the conduction-band bottom, and at so high a charge, (−1/−2) may not lie in the gap at all, given the error of the correction for the cell's size.", "At a charge of +1 and −3, where it isn't stable, the last carriers may be the band's own, which only so small a cell holds near the defect. The charge −1 is stable by only 0.07 eV, which is within this method's error, so it may not be stable at all. Each charge's spin was chosen at a k-point that splits degenerate levels, and in PBEsol unless another came close there, so a higher one may be the true one. HSE06 may make the gap of a non-magnetic compound of Co far too wide, as it does pyrite's by over 1 eV, so levels may lie nearer one edge or both than is given. The edges' error also passes into the formation energies of charged states, and of those with a shallow or localised carrier.", "The remaining notes are on the crystal's structure and ground state.", "In r²SCAN, a gap as narrow as this crystal's is often half the real one, or less."]}, "run_times": {"this_property": ["Our DFT code, r²SCAN single point (7 atoms, 108 k-points): 7 s on 4 vCPUs (AMD EPYC).", "Our DFT code, HSE06 single point with band energies, 2 runs (7 atoms, 5×5×5 k-mesh): 35 s (bands at 3 k-points) and 49 s (bands at 5 k-points) on 16 vCPUs (AMD EPYC).", "Our DFT code, HSE06 single point (7 atoms, 5×5×5 k-mesh): 21 s on 16 vCPUs (AMD EPYC).", "Our DFT code, r²SCAN single point with band energies (7 atoms, 6×6×6 k-mesh, bands at 4 k-points): 7 s on 4 vCPUs (AMD EPYC).", "Our DFT code, r²SCAN DFPT Γ-point phonons, permittivity and Born charges with their ground state (7 atoms, 7×7×7 k-mesh, further k-points of its own for the field's response): 45 s on 16 vCPUs (AMD EPYC).", "pydefect, finite-size charge corrections, 22 runs: 2 to 3 s each on 4 vCPUs (Intel Xeon), summing to 48 s.", "Its runs, timed or not, include those on the perfect crystal, and any on an element, but not those behind its hull of competing phases."]}}